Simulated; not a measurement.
{"formula": "Ta4CN3", "space_group": "Pm-3m", "property": "plasma frequency and Fermi velocity", "method": {"name": "r²SCAN", "program": "The DFT code and BoltzTraP2 26.3.1", "known_error": "In our tests on 28 metals, its plasma frequencies missed the measured ones by 13% in the median and were mostly too high, most of all in the magnets Fe and FeSn, at 1.7 and 2.6 times the measured."}, "notes": ["BoltzTraP2 interpolated the bands from 110 irreducible k-points. The sums over the Fermi surface are at 300 K, without spin–orbit coupling. The plasma frequency is Drude's, unscreened. All electrons are taken to have one mean free path λ, which isn't calculated. Correlations that make electrons heavier are left out."], "values": {"plasma_frequency_eV": 9.66, "rms_fermi_velocity_1e5_m_per_s": 9.87, "resistivity_times_mean_free_path_1e-16_ohm_m2": 5.41}, "structure": {"cell": {"a": 4.412}, "sites": [["Ta", "1a", 0, 0, 0], ["Ta", "3c", 0, 0.5, 0.5], ["C", "1b", 0.5, 0.5, 0.5], ["N", "3d", 0.5, 0, 0]], "relaxed_in": "r²SCAN", "starting_structure": "an ordered model of a disordered alloy, made by putting other elements into a structure from the Materials Project or the Crystallography Open Database and relaxing it with the learned potential PET-OMat"}, "ground_state": {"method": "r²SCAN", "program": "dft", "energy_above_hull_meV_per_atom": 284, "magnetic_order": "none"}, "run_times": {"this_property": ["r²SCAN single point with band energies, 3 runs (8 atoms, 500 k-points): from 5 s (bands at 44 k-points) to 13 s (bands at 320 k-points) on 4 vCPUs (AMD EPYC), summing to 24 s.", "BoltzTraP2, band interpolation and Boltzmann transport, 2 runs (8 atoms, 8 bands): 13 s (44 irreducible k-points) and 15 s (110 irreducible k-points) on 4 vCPUs (AMD EPYC).", "Together these used 3.5 vCPU-minutes."]}}